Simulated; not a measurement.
{"formula": "Sc6Pt5Ga", "space_group": "P2/m", "property": "relaxed structure and formation energy", "method": {"name": "r²SCAN", "program": "our DFT code", "known_error": "On alloys and other crystals with few anions or none in our tests, it missed measured formation enthalpies by 0.05 eV per atom and volumes by 1.5% on average. Its competing phases and elements may have used any of our builds. Put on one zero, their energies agreed within 0.13 meV per atom in nine of ten, but about one magnetic run in fifty ended in another state."}, "notes": ["The values with spin–orbit coupling rest on a further run, with no atom moved. All the others leave it out. In our tests on six compounds, our DFT code and VASP differed by 0.01 eV per atom on average in the coupling's effect on the formation energy.", "The hull is built from a list of measured and predicted phases of these elements, in the same method. Most of those were relaxed by a learned potential and then loosely by DFT, which in a few left the potential's cell as it was.", "In our tests the cohesive energies of 22 transition metals missed by 0.4 eV per atom on average, and a compound carries its elements' errors in proportion.", "The states at the Fermi level are averaged over about 0.1 eV.", "A label such as Sc1 counts that element's sites, in the structure's order.", "The formation energy is relative to hcp Sc (ferromagnetic in r²SCAN, unlike the real metal; the moments lower that metal by about 40 meV per Sc atom), fcc Pt and α-Ga."], "values": {"formation_energy_eV_per_atom": -1.201, "energy_above_hull_meV_per_atom": 24, "cohesive_energy_eV_per_atom": 5.82, "band_gap_eV": 0.0, "states_at_fermi_level_per_eV_per_atom": 0.55, "unenhanced_sommerfeld_coefficient_mJ_per_K2_per_mol_of_atoms": 1.3, "density_g_per_cm3": 10.15, "volume_Å3_per_atom": 17.93, "magnetic_order": "none", "formation_energy_with_spin_orbit_eV_per_atom": -1.183, "band_gap_with_spin_orbit_eV": 0.0, "states_at_fermi_level_with_spin_orbit_per_eV_per_atom": 0.52, "dimensions_of_bonding": 3, "is_polar": false, "nearest_neighbours_Å": {"Sc–Pt": 2.7, "Sc–Ga": 2.88}, "neighbours": {"Sc1": "6 Pt (2 at 2.70, 2 at 2.81 and 2 at 2.90 Å), 2 Ga at 2.88 Å and 6 Sc at 3.15 to 3.40 Å", "Sc2": "7 Pt at 2.78 to 3.05 Å, 1 Ga at 2.89 Å and 6 Sc at 3.25 to 3.35 Å", "Pt1": "8 Sc (4 at 2.81 and 4 at 2.91 Å), 2 Ga at 3.27 Å and 4 Pt (2 at 3.36 and 2 at 3.38 Å)", "Pt2": "8 Sc (2 at 2.78, 4 at 2.85 and 2 at 2.90 Å) and 6 Pt at 3.19 to 3.38 Å", "Pt3": "8 Sc at 2.70 to 3.05 Å, 2 Ga at 3.11 and 3.15 Å and 2 Pt at 3.29 Å", "Ga": "8 Sc (4 at 2.88 and 4 at 2.89 Å) and 6 Pt (2 at 3.11, 2 at 3.15 and 2 at 3.27 Å)"}, "lowest_mixture_of_other_formulas": [{"formula": "ScPt", "space_group": "Cmcm", "share_of_atoms": 0.667, "formation_energy_eV_per_atom": -1.32, "structure_is_from": "OQMD"}, {"formula": "Sc2PtGa", "space_group": "P2_1/m", "share_of_atoms": 0.333, "formation_energy_eV_per_atom": -1.037, "structure_is_by_analogy": true}], "energy_above_that_mixture_meV_per_atom": 24}, "structure": {"cell": {"a": 4.648, "b": 6.549, "c": 7.432, "beta": 107.99}, "sites": [["Sc", "2i", 0, 0.2403, 0], ["Sc", "4o", 0.3292, 0.2519, 0.6611], ["Pt", "1d", 0.5, 0, 0], ["Pt", "2m", 0.1735, 0, 0.345], ["Pt", "2n", 0.1523, 0.5, 0.2964], ["Ga", "1e", 0.5, 0.5, 0]], "relaxed_in": "r²SCAN", "before_relaxation": {"source": "a calculated one from the Alexandria database", "space_group": "P2/m", "cell": {"a": 4.701, "b": 6.527, "c": 7.475, "beta": 107.97}, "sites": [["Sc", "2i", 0, 0.2418, 0], ["Sc", "4o", 0.3241, 0.2505, 0.6611], ["Pt", "1d", 0.5, 0, 0], ["Pt", "2m", 0.1793, 0, 0.3396], ["Pt", "2n", 0.1688, 0.5, 0.3044], ["Ga", "1e", 0.5, 0.5, 0]]}}, "notes_on_the_results": {"notes": ["DFT reaches this structure both by itself and after a learned potential has taken the relaxation's first steps. No distortion of lower symmetry was looked for, except any that an order of spins or orbitals brings, so the crystal may be unstable against one.", "The crystal's structure is within 0.1 Å of space group Cmmm.", "The ScPt in the mixture lies 15 meV per atom below a measured form, which is in space group Pm-3m (COD 1523662).", "No lower state came from starting with parallel or opposed spins."]}, "run_times": {"relaxation_and_ground_state": ["The learned potential PET-MAD, first guess at the structure, which DFT may not use (12 atoms): 9 s on 4 vCPUs (Intel Xeon).", "Our DFT code, r²SCAN single point, 12 runs: from 20 s (12 atoms, 144 k-points, light settings) to 2.4 min (24 atoms, 72 k-points, spin-polarised, light settings) on 4 vCPUs, summing to 11 min.", "Our DFT code, r²SCAN relaxation, 4 runs (12 atoms): from 21 s (60 k-points, 5 steps) to 90 s (200 k-points, 8 steps) on 4 vCPUs, summing to 3.8 min.", "Our DFT code, r²SCAN single point with band energies (12 atoms, 192 k-points, bands at 320 k-points): 78 s on 4 vCPUs (Intel Xeon Platinum 8488C).", "Our DFT code, r²SCAN single point with density of states (12 atoms, 96 k-points, 768-point k-mesh for the density of states): 60 s on 4 vCPUs (Intel Xeon 6975P-C).", "Our DFT code, r²SCAN+SOC single point with density of states (12 atoms, 96 k-points, 768-point k-mesh for the density of states): 51 s on 16 vCPUs (AMD EPYC).", "Together these used 80 vCPU-minutes."]}}